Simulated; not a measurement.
{"defect": "a dangling bond on Ga, backed by three N", "passivant": "Si in place of the Ga", "place": "0.6 Å into the GaN from interface 1, the Ga face, (0001), of GaN under Si₃N₄", "stack": "Si₃N₄ on the polar faces of GaN", "series": ["one dangling bond's passivants (at H159, a dangling bond on Ga, backed by three N) in a stack of Si₃N₄ on the polar faces of GaN, by the passivant", "Si in place of the Ga on the dangling bonds in a stack of Si₃N₄ on the polar faces of GaN"], "model": "The clean cell has 292 atoms and is 11.5 × 11.5 Å in the plane. It repeats 12 Å of GaN and 11 Å of amorphous Si₃N₄, with no vacuum. In the plane the GaN has r²SCAN's lattice constant (a = 3.184 Å). The film is one small network of about 3.0 g/cm³, which stands in for the glass. 10% of its atoms are H, which its band edges and permittivity leave out. Interface 1 has 13 Ga–N bonds to the film. Interface 2 has seven N–Si bonds to the film, with three threefold N atoms left unbonded to it. Both faces' bonding was chosen by counting electrons, to fill every bond and to offset the crystal's polarisation. In r²SCAN the highest filled level, which lies mostly on N in the film, is 0.4 eV over the channel's valence edge. The cell has one twofold N atom, five fourfold N atoms and one fivefold Si atom. The cell is one of 48 networks that were annealed by switching bonds under a model of springs, with 21 H atoms on chosen sorts of site. The learned potential PET-MAD relaxed the lowest, and r²SCAN chose among eight for a low energy, a clean gap, a small field in the channel and a usual density. The cell was aged until 47 anneals and pushes with PET-MAD proposed nothing that r²SCAN put 0.01 eV lower. r²SCAN then relaxed its atoms and its period. A real interface has many local structures, and this is only one.", "method": "Plane-wave PAW DFT in our DFT code, with waves that fade out about a cutoff of 510 eV and end at 561, the one k-point (¼, ¼, ¼) and 0.01 eV of Gaussian smearing. The meta-GGA r²SCAN and the screened hybrid HSE06 each relaxed all the atoms, at a fixed lattice. The learned potential PET-MAD, which knows no charge, relaxed 12 starts of the bare defect and 33 with the passivant, and proposed their forms. Rough neutral single points, and then the relaxed states' orbitals, suggested which charges could be stable with the Fermi level between about 0.0 and 4.8 eV on HSE06's scale below. No charge past ±4 was tried, nor past ±2 in a cell that differs from the clean one only by an O atom or an added H. r²SCAN relaxed the likeliest forms, and any that were built by rule, with the charge +1, 0 or −1 when bare and +2, +1, 0, −1 or −2 with the passivant. HSE06 relaxed the lowest of them, and further starts. Each charge's lowest state was then solved again with a free spin and a search for lower electronic states. A charge counts only if it stays at the defect, and its periodic images are removed by this study's own solution of Komsa and Pasquarello's model for layered dielectrics. The single points are only of the charges that HSE06 holds. So small a cell can't show a shallow level. A layer's band edges are calculated apart, in the same functional on a k-mesh, and lined up by the potential at its inner atoms. They are the bulk material's, and lack a thin layer's confinement, though a monolayer's are those of the lone sheet. A crystal's have r²SCAN's shift from spin–orbit coupling, which nothing else has, and a glass's lie in the tails of its bands. No energy has vibrations or temperature.", "known_errors": "Against 10 measured activation energies of H₂'s reaction with dangling bonds and of the H's loss, with zero-point terms, HSE06 was 0.35 eV off on average (16% of their size). That missed our marks, but beat predicting no change between like cases. The others' mean misses were: HISS 0.36 eV (17%), r²SCAN 0.39 eV (18%). At the Si and Ge of a channel, its barriers counted from H₂ in the gas were on average 0.33 eV too low (21%), and its energies to free an H atom 0.48 eV too high (18%). Some of the measured barriers count from H₂ dissolved in the oxide, which could move that first error by 0.1 eV (6%) either way. Those are all in Si, SiGe, SiC or SiO₂, and no other material's, passivant's or step's energy was checked. r²SCAN's anharmonic X–H stretches were on average 2.6% from 12 measured ones, some of them on free surfaces. That failed our check, as it did no better between like cases than predicting no change. Against 10 measured levels of dangling bonds at Si and SiC under SiO₂, HSE06 was 0.58 eV off on average (28% of the gap). That failed our check, as it did no better between like cases than predicting no change. On Si its +1/0 levels were on average 0.31 eV too low (28%), and its 0/−1 levels 0.13 eV too high (12%). On SiC those of a C adatom over a second-layer C, which may not be the measured centre, were 2.01 eV too high (62%). On the hollow site, which was tried afterwards, its +1/0 level was 0.43 eV too low (13%), and its 0/−1 level 0.92 eV too high (28%). Against 46 measured levels of main-group defects in bulk crystals, placed in the middle of such stacks' channels, HSE06 gave a value for 43, and was 0.13 eV off on average (7% of the gap). That missed our marks, but beat predicting no change between like cases. Against 24 measured levels of transition metals placed likewise, HSE06 was 0.18 eV off on average (13% of the gap). That passed our check. Against 9 measured levels in insulators, which are less surely assigned, HSE06 gave a value for 7, and was 0.54 eV off on average (8% of the insulator's calculated gap), mostly too low. That missed our marks, but beat predicting no change between like cases. Against 36 measured valence offsets at insulators, HSE06 was 0.73 eV off on average (36% of their size), mostly too low. That missed our marks, but beat predicting no change between like cases. HSE06's isotropic hyperfine couplings were a median of 22% from 9 measured ones. That missed our marks, but beat predicting no change between like cases. This stack's HSE06 barrier for holes from amorphous Si₃N₄ into GaN, at its (0001) face, is 0.10 eV (23%) over the median of 4 laboratories' measurements, which span 1.6 eV. This stack's HSE06 barrier for holes from GaN into amorphous Si₃N₄, at its (000-1) face, is 0.51 eV (11% of the latter layer's calculated gap) under the median of 2 laboratories' measurements. At the nitride's K centre (a dangling bond on Si with three N behind it), HSE06 had the neutral's spin on that Si, as measured, at 6 of 6 sites, and the measured negative U at 2 of 6 sites (with no value at 1). The mean of its two levels was 1.22 eV too low (27% of the gap). This is no independent check. A 4×4 k-mesh moved r²SCAN's formation energies of seven defects by up to 0.03 eV (about 1%) in a stack on Si that is 12 Å wide, and a Si vacancy's by 0.18 eV (about 5%) in one of 11 Å. The search for forms had one round unless the method says two, and it can miss a lower one, above all in a glass. After one round, a harder search put some charge over 0.1 eV lower in r²SCAN in 18 of 70 random defects, by 0.55 eV on average (19% of those formation energies) and up to 1.3. After two, a third round did so in 8 of 50 others, by 0.47 eV on average (23% of those formation energies) and up to 1.0. A state with fewer than two unpaired electrons had our DFT code's light search for lower electronic states, and its standard one lowered none of 180 such states. In 139 defects, VASP's r²SCAN levels on the same structures differed by 0.02 eV on average (0.8% of the first layer's HSE06 gap). In 73 cases drawn at random, a wider search from another seed found a passivated form over 0.1 eV lower in r²SCAN for 21, by up to 3.44 eV (74% of its binding energy). In 69 cases, VASP's r²SCAN binding energy on the same structures differed by 0.03 eV on average (0.5%).", "notes": ["In HSE06 the valence band of amorphous Si₃N₄ reaches into the gap of GaN, to 0.53 eV, so a level or a Fermi level under that lies in that band."], "conventions": "Edges, levels and orbitals count from each functional's own valence edge of GaN, where that layer comes nearest to the bare defect. A built-in field makes that edge vary with depth, which moves any energy that changes the charge. A binding energy is what it takes to remove the passivant, and a reaction energy is negative where passivation gives energy off. A solid element has its r²SCAN structure, a dense k-mesh, and no spin unless it's Cr, Mn, Fe, Co or Ni. A hybrid's energy for a metal is a doubtful zero, as the program often warned there of an unstable state, and its search lowered Co and Ni by 0.1 to 0.3 eV an atom. An energy at an edge or at mid-gap has the Fermi level there in GaN, and each defect in its lowest held charge. Atoms keep their numbers in the clean stack, added ones follow those, and z runs across the layers. Each near atom is at its periodic image nearest the defect, so a bond may cross the cell's edge. An IAO charge is an atom's charge in our DFT code's intrinsic atomic orbitals.", "band_edges_eV": {"HSE06": {"GaN": {"valence": 0.0, "conduction": 3.21}, "amorphous Si₃N₄": {"valence": 0.53, "conduction": 4.98}}, "HISS": {"GaN": {"valence": 0.0, "conduction": 4.06}, "amorphous Si₃N₄": {"valence": 0.43, "conduction": 5.71}}, "TASK": {"GaN": {"valence": 0.0, "conduction": 3.11}, "amorphous Si₃N₄": {"valence": 0.61, "conduction": 5.12}}, "r²SCAN": {"GaN": {"valence": 0.0, "conduction": 2.36}, "amorphous Si₃N₄": {"valence": 0.59, "conduction": 4.15}}, "G₀W₀ from HSE06, in the bulk crystal, on HSE06's scale, with no like correction to the defect's levels": {"known_error": "G₀W₀'s edges aren't shown to be better than the hybrids'. It has no vertex terms or vibrations, its gap of Si is 1.41 eV, or 26% over the 1.12 measured at room temperature, and a start from r²SCAN made seven crystals' gaps 6 to 15% narrower.", "GaN": {"valence": -0.8, "conduction": 3.11}}}, "reaction_energy_at_mid-gap_eV": {"exchanging atoms with Si and α-Ga": {"HSE06": -0.16, "HISS": -0.08, "r²SCAN": -0.2}}, "effect on the gap of GaN": {"bare, it has a deep level in the gap; with the passivant, it has a deep level in the gap": ["HSE06", "HISS", "TASK", "r²SCAN"]}, "lowest_held_charges_as_the_Fermi_level_rises_through_that_gap": {"bare": {"HSE06": ["+1", "0", "−1"], "HISS": ["+1", "0", "−1"], "TASK": ["+1", "0", "−1"], "r²SCAN": ["+1", "0"]}, "passivated": {"HSE06": ["+2", "+1", "0"], "HISS": ["+2", "+1", "0"], "TASK": ["+2", "+1", "0"], "r²SCAN": ["+2", "+1", "0"]}}, "charge_transition_levels_eV": {"bare": {"+1/0": {"HSE06": 2.56, "HISS": 3.01, "TASK": 2.06, "r²SCAN": 1.88}, "0/−1": {"HSE06": 3.11, "HISS": 3.66, "TASK": 2.82, "r²SCAN": 2.49}}, "passivated": {"+2/+1": {"HSE06": 1.67, "HISS": 2.05, "TASK": 1.27, "r²SCAN": 1.0}, "+1/0": {"HSE06": 2.28, "HISS": 2.82, "TASK": 2.06, "r²SCAN": 1.76}}}, "agreement_of_the_functionals": {"all_give_the_reaction_with_the_elements_one_sign": true}, "bare_at_mid-gap_in_HSE06": [{"charge": "+1", "net_spin_moment_mu_B": 0, "atoms": [{"atom": "Ga136", "bonds_angstrom": {"N121": 1.879, "N129": 1.882, "N122": 1.885}, "bond_angles_degrees": [118.2, 118.5, 119.7], "iao_charge": 0.92, "iao_charge_in_the_clean_stack": 0.68}], "largest_move_of_a_host_atom_angstrom": {"within 5 Å": 0.4, "beyond": 0.06}, "localised_orbitals": [{"eV": 3.47, "spin": "both", "filling": 0.0, "share_on_the_near_atoms": 0.51, "largest_shares": {"Ga136": 0.16, "N121": 0.06, "H186": 0.06, "N129": 0.05}}], "included_correction_for_periodic_images_eV": 0.11}], "passivated_in_HSE06": [{"charge": "+2", "net_spin_moment_mu_B": 0, "atoms": [{"atom": "Si293", "bonds_angstrom": {"N121": 1.706, "N129": 1.713, "N122": 1.716}, "bond_angles_degrees": [119.5, 119.7, 120.8], "iao_charge": 1.46}], "new_bonds_angstrom": {"N121–Si293": 1.71, "N122–Si293": 1.72, "N129–Si293": 1.71}, "largest_move_of_a_host_atom_angstrom": {"within 5 Å": 0.18, "beyond": 0.09}, "localised_orbitals": [{"eV": 3.71, "spin": "both", "filling": 0.0, "share_on_the_near_atoms": 0.59, "largest_shares": {"Si293": 0.26, "H186": 0.05, "N121": 0.05, "N122": 0.05}}], "included_correction_for_periodic_images_eV": 0.44, "near_atoms_angstrom": {"Si293": [0.02, 0.02, -0.77], "N121": [1.23, -1.19, -0.72], "N129": [-1.63, -0.45, -0.82], "N122": [0.44, 1.68, -0.76], "H186": [0.16, 0.84, 2.54], "Ga150": [-2.26, -2.22, -0.08], "Ga145": [-3.06, 0.87, -0.3], "Ga137": [3.12, -0.74, -0.13], "Ga138": [2.29, 2.32, -0.07], "Ga142": [0.97, -3.13, 0.05], "Ga148": [-0.91, 3.14, -0.35], "N91": [0.02, 0.01, -3.32], "Ga106": [1.38, -1.31, -2.84], "Ga114": [-1.8, -0.5, -2.89], "H152": [-0.37, 2.79, 2.0], "N266": [-2.85, 1.21, 1.54], "Ga107": [0.48, 1.85, -2.89]}}, {"charge": "+1", "net_spin_moment_mu_B": 1, "atoms": [{"atom": "Si293", "bonds_angstrom": {"N121": 1.782, "N129": 1.788, "N122": 1.794}, "bond_angles_degrees": [111.7, 112.2, 113.0], "iao_charge": 1.07}], "new_bonds_angstrom": {"N121–Si293": 1.78, "N122–Si293": 1.79, "N129–Si293": 1.79}, "largest_move_of_a_host_atom_angstrom": {"within 5 Å": 0.17, "beyond": 0.04}, "hirshfeld_spins": {"Si293": 0.53}, "hyperfine_couplings_MHz": [{"atom": "Si293", "isotope": "Si-29", "isotropic": -651.4, "principal_values": [-766.4, -594.1, -593.7]}, {"atom": "N121", "isotope": "N-14", "isotropic": 27.0, "principal_values": [23.3, 23.6, 34.0]}, {"atom": "N122", "isotope": "N-14", "isotropic": 27.0, "principal_values": [23.6, 23.9, 33.3]}, {"atom": "N129", "isotope": "N-14", "isotropic": 23.8, "principal_values": [20.5, 20.7, 30.2]}], "localised_orbitals": [{"eV": 0.64, "spin": "up", "filling": 1.0, "share_on_the_near_atoms": 0.83, "largest_shares": {"Si293": 0.41, "N121": 0.09, "H186": 0.09, "N122": 0.08}}, {"eV": 3.07, "spin": "down", "filling": 0.0, "share_on_the_near_atoms": 0.74, "largest_shares": {"Si293": 0.34, "H186": 0.08, "N121": 0.06, "N129": 0.06}}], "included_correction_for_periodic_images_eV": 0.12}, {"charge": "0", "net_spin_moment_mu_B": 0, "atoms": [{"atom": "Si293", "bonds_angstrom": {"N121": 1.882, "N129": 1.891, "N122": 1.911}, "bond_angles_degrees": [103.1, 104.6, 104.8], "iao_charge": 0.67}], "new_bonds_angstrom": {"N121–Si293": 1.88, "N122–Si293": 1.91, "N129–Si293": 1.89}, "largest_move_of_a_host_atom_angstrom": {"within 5 Å": 0.15, "beyond": 0.02}, "localised_orbitals": [{"eV": 1.6, "spin": "both", "filling": 1.0, "share_on_the_near_atoms": 0.84, "largest_shares": {"Si293": 0.43, "H186": 0.1, "N121": 0.08, "N122": 0.07}}], "included_correction_for_periodic_images_eV": 0.0}], "charges_tried_and_not_held_with_the_passivant": {"r²SCAN": {"−1": "an electron lay in the stack's own empty states, wholly or in part", "−2": "an electron lay in the stack's own empty states, wholly or in part"}}, "run_times": ["r²SCAN relaxation in our DFT code, 5 runs (291 to 292 atoms): 60 to 221 s each on 16 vCPUs (AMD EPYC).", "search of the defect's forms with the learned potential PET-MAD, 2 runs (291 atoms): 193 to 666 s each on 16 vCPUs (AMD EPYC).", "r²SCAN single point with a search for lower states in our DFT code, 4 runs (291 to 292 atoms): 119 to 293 s each on 16 vCPUs (AMD EPYC).", "r²SCAN rough single points on the proposed forms in our DFT code, 3 runs (291 atoms): 32 to 109 s each on 16 vCPUs (AMD EPYC).", "HSE06 relaxation in our DFT code (292 atoms): 520 s on 16 vCPUs (AMD EPYC).", "HSE06 single point with a search for lower states in our DFT code (292 atoms): 599 s on 32 vCPUs (AMD EPYC).", "HSE06 relaxation in our DFT code, 3 runs (291 atoms): 17 to 29 s each on one H200.", "HSE06 single point with a search for lower states in our DFT code, 3 runs (291 atoms): 39 to 56 s each on one H200.", "HISS single point with a search for lower states in our DFT code, 3 runs (291 atoms): 54 to 72 s each on one H200.", "HISS single point with a search for lower states in our DFT code (292 atoms): 620 s on 32 vCPUs (AMD EPYC).", "TASK single point with a search for lower states in our DFT code, 4 runs (291 to 292 atoms): 135 to 216 s each on 16 vCPUs (AMD EPYC).", "r²SCAN relaxation in our DFT code, 7 runs (291 atoms): 14 to 26 s each on one H100.", "r²SCAN single point with a search for lower states in our DFT code, 3 runs (291 atoms): 15 to 16 s each on one H100.", "HSE06 relaxation in our DFT code, 3 runs (291 atoms): 17 to 30 s each on one H100.", "HSE06 single point with a search for lower states in our DFT code, 3 runs (291 atoms): 38 to 47 s each on one H100.", "HISS single point with a search for lower states in our DFT code, 3 runs (291 atoms): 53 to 75 s each on one H100.", "TASK single point with a search for lower states in our DFT code, 3 runs (291 atoms): 14 to 17 s each on one H100."]}